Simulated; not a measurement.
{"molecule": "GaHMe2", "what": "The cross section and rate for the ionisation of hydridodimethylgallium by electrons, with its polarisability, in the gas", "formula": "C2H7Ga", "ligands": {"Me": "methyl"}, "about": "Each species is calculated as one molecule in vacuum, in its lowest form found. Molecules are chosen to fill series, and some have never been made.", "series": ["The ions of MHMe2, in the gas", "The ions of GaMe2X, in the gas", "The ions of GaHX2, in the gas", "The ions of GaH₃₋ₙMeₙ, in the gas", "The ions of GaHMeₙ, in the gas"], "method": {"structure": "The lowest form found of the neutral, a singlet, from starts that the learned potential OrbMol-v2 proposed. It was relaxed in ωB97X-D3(BJ), in PySCF.", "cross_section": "The binary-encounter-Bethe (BEB) model of Kim and Rudd (Phys. Rev. A 50, 3954), a formula with no fitted constant, on the binding and kinetic energies of Hartree–Fock orbitals from PySCF 2.15.1. Those are in def2-TZVP. The level with the largest share (100%) of the orbital that ωB97X-D3(BJ)'s ion lacks is moved to ωB97M-V's vertical ionisation energy, as is any that lies above that, and the others keep Hartree–Fock's energies, which are often too deep. The rates depend strongly on those levels, so they're rougher than the peak. It's the total over all the ions that a collision gives, but leaves out excitation followed by autoionisation. Orbitals of like energies are listed together. Atoms beyond Ne have that basis uncontracted, and SBKJC core potentials, after Huo and Kim (Chem. Phys. Lett. 319, 576). Ionisation from those cores is left out.", "on_G₀W₀'s_levels": "The same sum, on ωB97X-D3(BJ)'s orbitals in that basis, with their binding energies from PySCF's G₀W₀ (density-fitted, by analytic continuation), and with no level moved. Each estimates a band of the photoelectron spectrum, without spin–orbit coupling, though beyond about 20 eV a real band often breaks up into satellites. Levels that DFT puts deeper than 40 eV only keep DFT's energies, and are marked so. A level's make-up is Löwdin's, in the free atoms' orbitals.", "dipole_and_polarisability": "ωB97M-V without its VV10 term, in PySCF, with all electrons in x2c-TZVPPall and diffuse functions. The polarisability is the electronic part alone, from the dipole in small static fields."}, "checks_against_measurements": ["On 13 measured peak cross sections of main-group molecules (etchants, CO2 and halides of Si, Ga, Ge and Sn), BEB on Hartree–Fock's levels is off by a mean of 1.54 Å² (20.6%), and it misses the limits that were set beforehand (20% in values, 50% in their differences, and 85% of those with the right sign). Its mean signed error is -9.8%, and its largest is 3.71 Å². Its differences between related molecules are 38% off, and 10 of the 11 that are clearly not zero have the right sign. On those 13, BEB on G₀W₀'s levels is off by 22.7%, and misses the limits too. On 7 more (alcohols, oxides of nitrogen and C2H2), which are too few to judge, the two are off by 12.5% and 20.6%, or 16.1% and 19.5% with a rough value for SiMe4.", "The rates, and the cross sections away from the peak, aren't checked.", "On 240 measured photoelectron bands up to 20 eV, of 50 small closed-shell molecules with no metal (matched in order), G₀W₀ is off by a mean of 0.24 eV (1.6%) and at most 1.0 eV, which passes the limit of 3% that was set beforehand. On 58 measured first bands of closed shells, many with heavy atoms, G₀W₀ is off by a mean of 0.15 eV (1.3%) and at most 0.5 eV, which passes the limit of 3% that was set beforehand. Radicals' aren't checked.", "On 16 measured polarisabilities (of hydrides, halides, three metallocenes and OsO4), ωB97M-V is off by a mean of 0.31 Å³ (3.6%), which passes the limit of 6% that was set beforehand, as do its trends. It had no case like this one, so this counts as unchecked."], "vertical_ionisation_energy_eV": {"ωB97M-V": 9.89, "PBE0-D3(BJ)": 9.7, "r²SCAN-D4": 9.59, "B2GP-PLYP-D3(BJ)": 9.84, "CCSD(T)": 9.96}, "Hartree–Fock_orbitals_[binding_eV,kinetic_eV,electrons]": [[10.5, 34.1, 2, "moved to the ionisation energy"], [10.8, 27.1, 2], [14.6, 25.9, 6], [14.9, 25.5, 2], [15.2, 21.3, 2], [24.9, 37.4, 4], [31.3, 348.8, 10], [122.5, 166.8, 6], [178.5, 88.6, 2], [304.7, 435.9, 4]], "BEB_cross_section_Å²": {"10 eV": 0.0139, "12 eV": 0.423, "15 eV": 1.23, "20 eV": 3.54, "30 eV": 6.57, "50 eV": 9.02, "70 eV": 9.5, "100 eV": 9.22, "200 eV": 7.36, "500 eV": 4.46, "1000 eV": 2.78}, "its_peak": {"eV": 72, "Å²": 9.51}, "BEB_rate_coefficient_for_Maxwellian_electrons_m³_per_s": {"kT = 2 eV": {"value": 2.2e-16, "with_the_methods'_highest_and_lowest_ionisation_energies": [2.2e-16, 2.5e-16]}, "kT = 3 eV": {"value": 1.9e-15, "with_the_methods'_highest_and_lowest_ionisation_energies": [1.8e-15, 2e-15]}, "kT = 5 eV": {"value": 1.3e-14, "with_the_methods'_highest_and_lowest_ionisation_energies": [1.2e-14, 1.3e-14]}, "kT = 10 eV": {"value": 6.6e-14, "with_the_methods'_highest_and_lowest_ionisation_energies": [6.6e-14, 6.7e-14]}}, "on_G₀W₀'s_levels": {"G₀W₀_levels_[binding_eV,kinetic_eV,electrons,make-up]": [[10.1, 36.5, 2, "73% C 2p"], [10.4, 29.8, 2, "43% H 1s, 29% C 2p"], [13.9, 26.8, 6, "58% C 2p, 38% H 1s"], [14.2, 26.1, 2, "59% C 2p, 35% H 1s"], [14.5, 22.9, 2, "38% Ga 4s, 34% C 2p"], [22.0, 48.8, 4, "48% C 2s, 37% H 1s"], [25.8, 345.8, 10, "98% Ga 3d"], [104.7, 165.7, 6, "100% Ga 3p", "DFT's"], [155.6, 87.9, 2, "99% Ga 3s", "DFT's"], [278.8, 435.5, 4, "99% C 1s", "DFT's"]], "BEB_cross_section_Å²": {"12 eV": 0.438, "15 eV": 1.45, "20 eV": 3.9, "30 eV": 7.16, "50 eV": 9.71, "70 eV": 10.2, "100 eV": 9.88, "200 eV": 7.94, "500 eV": 4.84, "1000 eV": 3.03}, "its_peak": {"eV": 72, "Å²": 10.2}, "BEB_rate_coefficient_for_Maxwellian_electrons_m³_per_s": {"kT = 2 eV": 2.4e-16, "kT = 3 eV": 2e-15, "kT = 5 eV": 1.4e-14, "kT = 10 eV": 7.2e-14}, "agreement": "Its first level, at 10.06 eV, is 2% above ωB97M-V's vertical ionisation energy without its spin–orbit shift. Its peak is 7% above that on Hartree–Fock's levels, and its rate at kT = 3 eV is 9% above theirs."}, "in_ωB97M-V": {"dipole_moment_D": 0.56, "mean_polarisability_Å³": 8.45}, "atoms_in_ωB97X-D3(BJ)_Å": "Ga 0.000 0.000 0.000; H -0.734 -0.707 -1.202; C -0.984 1.202 1.210; H -0.929 0.826 2.237; H -0.518 2.192 1.215; H -2.035 1.316 0.941; C 1.921 -0.340 0.274; H 2.315 0.159 1.161; H 2.490 0.004 -0.596; H 2.111 -1.414 0.366", "run_times": ["ωB97X-D3(BJ) relaxations of a neutral species, with its vibrations, and its single points in four functionals and with spin–orbit coupling, and its ions at that structure, its Hartree–Fock orbitals and its dipole in small fields, in PySCF (10 atoms): 336 s on 4 vCPUs (Intel Xeon).", "ωB97X-D3(BJ) single points of a neutral and its cation, with the neutral's Hartree–Fock orbitals and G0W0 levels, in PySCF (10 atoms): 43 s on 4 vCPUs (AMD EPYC)."]}